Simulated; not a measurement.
{"formula": "TcH3C2O2Cl2", "space_group": "P-1", "property": "lattice thermal conductivity", "of": {"temperature_K": 600}, "method": {"name": "the phonons' Boltzmann equation with three-phonon, four-phonon and isotope scattering but none by spins, and wave-like tunnelling between branches, on forces from r²SCAN+rVV10", "program": "The DFT code, phono3py 4.13 and FourPhonon 1.3, with our own scripts for the force constants", "known_error": "In our tests near 300 K, some in PBEsol, crystals that were too anharmonic for this method or had imaginary modes came out at 0.3 to 4 times the measured value."}, "notes": ["The forces are those of the antiferromagnetic state that was calculated, at 0 K. Heat that the spins carry is left out, and so is their scattering of phonons. That scattering would lower the lattice's part, above all where the spins are disordered. In our test at 300 K, MnF₂, MnO and MnTe, and NiO and Fe₂O₃ with a U, came out at 0.7 to 1.4 times their measured conductivities, but Cr₂O₃ at 3.4 times.", "An element's sites are numbered in the order in which the structure lists them.", "Tc is taken as one isotope, and the defects that radioactive decay leaves in a real crystal, which lower its conductivity, are left out.", "Wavevectors q are in the reciprocal axes of the conventional cell.", "The remaining notes are on the crystal's structure and ground state.", "Without a U, the gap in r²SCAN+rVV10 of a compound with moments on an open d shell can be several times too narrow.", "r²SCAN+rVV10 can choose the wrong magnetic order, or give one to a crystal that really has none."], "caution": "Some of these results are doubtful; see the notes after them.", "values": {"conductivity_W_per_m_K": null}, "structure": {"cell": {"a": 6.096, "b": 6.379, "c": 8.077, "alpha": 111.21, "beta": 97, "gamma": 108.58}, "sites": [["Tc", "2i", 0.1638, 0.0239, 0.4586], ["H", "2i", 0.2379, 0.7792, -0.031], ["H", "2i", 0.5219, 0.7583, 0.9555], ["H", "2i", 0.3416, 0.6225, 0.0777], ["C", "2i", 0.2158, 0.432, 0.7895], ["C", "2i", 0.3398, 0.6641, 0.9578], ["O", "2i", 0.0068, 0.6922, 0.2401], ["O", "2i", 0.3324, 0.3535, 0.6783], ["Cl", "2i", 0.135, 0.2025, 0.2613], ["Cl", "2i", 0.355, 0.8554, 0.6101]], "relaxed_in": "r²SCAN+rVV10", "starting_structure": "a measured one from the Crystallography Open Database"}, "ground_state": {"method": "r²SCAN+rVV10", "program": "dft", "energy_above_hull_meV_per_atom": 75, "magnetic_order": "antiferromagnetic"}, "notes_on_the_results": {"notes": ["The conductivity isn't settled, since the calculation gives its phonons a mean width of 39.3% of their frequencies, counting none as over 100%, which is too wide for the method, whose limit is 8%. That width may be the method's error, since the crystal has stiff bonds, with phonons up to 3160 cm⁻¹, and where such bonds swing, as in a molecular ion, this method can overstate four-phonon scattering. Without four-phonon scattering, whose calculated rates are unsure once they are so high, the mean width would be 3.4%. The fitted force constants give no imaginary phonon.", "Much of the heat would pass by tunnelling between modes, which this method overestimates in a crystal of weakly bound layers, chains or molecules. The solution itself came to 1.76 W/(m K), as a mean over directions. That and the figures below may be far off, and count as no values. In our tests, crystals that were too anharmonic mostly came out at 0.4 to 0.9 times their measured conductivities, but CuI at 4 times. The force constants were fitted to the forces in 70 randomly displaced supercells, with Born charges found by perturbation theory with PBEsol+U, on the crystal as relaxed in that, with a U of 3.5 eV on Tc.", "By direction, the solution came to 2.34 W/(m K) along a, 1.60 along b and 1.60 along c, and its principal values are 1.19, 1.69 and 2.41. The lowest lies 27° from the normal to a and b. The lowest isn't settled, since much of it is tunnelling between modes, which this method overestimates across weakly bound layers or chains. The middle principal value, 1.69, may be too high, since 90% of it is tunnelling between modes, which this method overestimates across weakly bound chains or molecules.", "The heat capacity is 2.28 MJ/(m³ K). In displacements as large as classical thermal motion's, the cubic forces are 20% of the harmonic ones. The strongest bonds set that figure, which says little of a loosely held atom. Over all the modes, most of which carry little heat, the phonons' widths are on average 39.3% of their frequencies, and would be 3.4% without four-phonon scattering. Four-phonon collisions make 45% of the scattering of those that carry the heat.", "Half of the heat is carried by phonons below 30 cm⁻¹, and nine tenths below 98, in a spectrum that reaches 3160 and whose widest gap runs from 1510 to 3041. Half is carried by free paths of over 4.6 nm, in modes that hold 0.53% of the heat capacity. Half is carried by phonons that are faster than 1.9 km/s, and half by those that live longer than 2.3 ps. These medians follow whichever modes still carry the heat, so more scattering can raise them.", "By frequency, in steps of 50 cm⁻¹ from zero, the shares of the heat are 80, 10, 4, 1, 0 and 1%, with 4% above 300. By branch, counted from the lowest at each wavevector, the first 6 carry 22, 33, 28, 3, 1 and 1%, and the other 54 together 12%.", "These are the 8 modes with the largest shares of the heat on this mesh of 441 wavevectors, each with its number of equivalent wavevectors, its frequency, speed and lifetime, and their joint share: branch 2 at q = (1/9, 0, 0), ×2, 15 cm⁻¹, 2.4 km/s, 11 ps, 3.4%; branch 3 at q = (0, 0, 1/7), ×2, 21 cm⁻¹, 3.2 km/s, 5.6 ps, 3.1%; branch 2 at q = (0, 0, 1/7), ×2, 13 cm⁻¹, 2.2 km/s, 11 ps, 2.6%; branch 3 at q = (0, 1/7, −1/7), ×2, 23 cm⁻¹, 2.6 km/s, 6.0 ps, 2.6%; branch 2 at q = (0, 1/7, 0), ×2, 18 cm⁻¹, 2.1 km/s, 9.1 ps, 2.4%; branch 3 at q = (0, 1/7, 0), ×2, 26 cm⁻¹, 2.8 km/s, 4.4 ps, 2.1%; branch 3 at q = (1/9, 0, −1/7), ×2, 27 cm⁻¹, 3.1 km/s, 3.8 ps, 1.9%; branch 2 at q = (0, 1/7, −1/7), ×2, 16 cm⁻¹, 1.8 km/s, 8.9 ps, 1.9%. The modes nearest Γ also stand for the longer waves that the mesh misses, so their shares, and those of the lowest frequencies, depend on the mesh. The four-phonon rates are sampled at random, so the lifetime and share of a mode that is scattered mostly that way can be far off.", "It would be 19% higher without four-phonon scattering, the same with one isotope of each element, and the same by relaxation times, which treat every collision as resisting the flow. Tunnelling between modes gives 87% of it, or 1.5 W/(m K), which is left out of the shares of the heat above. Our own correction for the longest sound waves, which phono3py's mesh samples poorly, gives 2% of the conductivity. In grains of 100 nm, whose walls scatter every phonon, it is 1.75 W/(m K), or 99% as much. That includes 1.5 W/(m K) of tunnelling, which was calculated again with the walls' scattering added to the modes' widths. Of the heat in those grains, tunnelling aside, half is carried below 31 cm⁻¹ and nine tenths below 104, and the lowest three branches carry 83%. Tunnelling isn't calculated again for the mean values without four-phonon scattering and with one isotope of each element, but is held at 1.5 W/(m K).", "By the fitted force constants, the lowest optical mode at Γ is 75 cm⁻¹, with 70% of its kinetic energy on Cl (67% on Cl1) and 15% on O (10% on O1); and the lowest mode of the waves that double the cell, at q = (1/2, 1/2, 1/2), is 25 cm⁻¹, with 56% of its kinetic energy on Tc, 17% on O, 13% on Cl and 12% on C. Under 40 cm⁻¹ the fit can be off by tens of cm⁻¹, and can hide a weak instability. A mode can be low because its atoms are heavy, so these shares needn't show which atom is held most loosely.", "At 600 K its phonons are strongly damped. Heat then also shifts their frequencies, which is left out, and can change the value by a third or more. The widths and the four-phonon share may be too high, and the conductivity too low, since the crystal has stiff bonds, with phonons up to 3160 cm⁻¹, and where such bonds swing, as in a molecular ion, this method can overstate four-phonon scattering. Hydrogen's zero-point motion is large, and its effect on the force constants is left out. In our test, r²SCAN gave LiH 1.5 times its measured conductivity, and NaH 3 times a pressed pellet's.", "A separate calculation of its harmonic spectrum, by frozen waves, found no imaginary mode at its own wavevectors."]}, "run_times": {"this_property": ["Drawing of randomly displaced supercells: 4 s on 4 vCPUs (AMD EPYC).", "r²SCAN+rVV10 single point, 74 runs (spin-polarised): from 30 s (120 atoms, 6 k-points) to 2.6 min (200 atoms, 2×2×2 k-mesh) on 16 vCPUs (AMD EPYC), summing to 70 min.", "PBEsol+U single point, 2 runs (40 atoms, 24 k-points, spin-polarised): 10 to 11 s each on 16 vCPUs (AMD EPYC).", "PBEsol+U search for the lowest filling of the orbitals (40 atoms, 6 k-points, spin-polarised, light settings): 28 s on 4 vCPUs (AMD EPYC).", "PBEsol+U relaxation, 3 runs (40 atoms, spin-polarised): from 17 s (18 k-points, 2 steps) to 60 s (24 k-points, 17 steps) on 16 vCPUs (AMD EPYC), summing to 2.1 min.", "PBEsol+U single point with band energies, 2 runs (40 atoms, 60 k-points, spin-polarised): 37 s (bands at 29 k-points) and 53 s (bands at 80 k-points) on 16 vCPUs (AMD EPYC).", "PBEsol+U DFPT permittivity and Born charges with their ground state (40 atoms, 24 k-points, further k-points of its own for the field's response, spin-polarised): 1.9 min on 16 vCPUs (AMD EPYC).", "phono3py and FourPhonon, phonon Boltzmann transport with three-phonon scattering and randomly sampled four-phonon processes, after a fit of force constants to given forces (20 atoms, 441 three-phonon q-points): 17 min on 16 vCPUs (AMD EPYC).", "Together these used 25 vCPU-hours."]}}